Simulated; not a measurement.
{"formula": "Mg8AgAu2", "space_group": "C2/m", "property": "Mössbauer parameters", "of": {"nucleus": "197Au"}, "method": {"name": "r²SCAN", "program": "dft", "known_error": "Those of linear gold(I) were 11 to 38% too small, and those of square-planar gold(III) up to 1.9 mm/s off, most of all where the measured one is near zero."}, "notes": ["Spin–orbit coupling is left out, which can move the gradients at and beside Au. In our tests it moved some heavy elements' by next to nothing, and Bi's in Bi₂Se₃ by over half.", "The line was fitted to shifts from −1.47 to +2.45 mm/s, so one outside that range may be further off."], "values": {"sites": {"Au": {"isomer_shift_mm_per_s": null, "quadrupole_splitting_mm_per_s": 1.17, "Vzz_1e21_V_per_m2": 11.0, "asymmetry": 0.15, "Vzz_axis": "at 74° to its shortest bond (to Mg)"}}}, "structure": {"cell": {"a": 7.894, "b": 12.25, "c": 4.983, "beta": 107.28}, "sites": [["Mg", "4g", 0, 0.2305, 0], ["Mg", "4i", 0.3784, 0, 0.1932], ["Mg", "8j", 0.1969, 0.122, 0.5941], ["Ag", "2a", 0, 0, 0], ["Au", "4h", 0, 0.3109, 0.5]], "relaxed_in": "r²SCAN", "starting_structure": "a calculated one from the Alexandria database"}, "ground_state": {"method": "r²SCAN", "program": "dft", "energy_above_hull_meV_per_atom": 94, "magnetic_order": "none"}, "notes_on_the_results": {"notes": ["The parameters are for atoms at rest. Velocities are for the γ ray of 77.3 keV. The splitting has the sign of eQVzz, for the ground level's tabulated quadrupole moment Q of +547 mb (Stone, IAEA, INDC(NDS)-0833, 2021).", "At Au the isomer shift comes out as +6.33 mm/s.", "By Löwdin's projections in the DFT code, Au's d orbitals hold 9.85 electrons, and dxy + dx²−y² − (dxz + dyz)/2 − dz² is −0.02, with z along the axis of Vzz. These counts move charge from anions to cations, so they compare only between sites with like neighbours, and to about 0.03 electron. A positive imbalance makes Vzz more positive, but uneven p orbitals, which aren't counted, often outweigh it.", "The isomer shift is against a source in Pt, from the density at the nucleus by a straight line that is fitted to the measured shifts of 12 sites. It misses those by nearly a fifth of their range, so the shift isn't given as a value."]}, "run_times": {"this_property": ["r²SCAN single point with electric field gradients (11 atoms, 896 k-points): 2.1 min on 4 vCPUs (Intel Xeon).", "r²SCAN single point with electric field gradients on a coarser k-mesh as a check (11 atoms, 384 k-points): 67 s on 4 vCPUs (Intel Xeon).", "r²SCAN single point (11 atoms, 384 k-points): 24 s on 16 vCPUs (Intel Xeon).", "Together these used 19 vCPU-minutes."]}}